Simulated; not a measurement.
{"formula": "Cu2Au3Ga", "space_group": "Cmmm", "property": "orbital make-up of the electronic states", "method": {"name": "r²SCAN, with Löwdin's projections of the states", "program": "our DFT code", "known_error": "In our tests on 61 crystals, our DFT code and VASP agreed within 0.05 eV on a centre and 1 point on a share nine times in ten, but another choice of orbitals often changes a share by 10 to 60% of itself, and typically moves a centre by 0.1 eV, or by 0.3 for an early metal's d and 0.7 for a metal's p."}, "notes": ["Our DFT code projects the states on free atoms' orbitals, made orthogonal by Löwdin's method, and our own script averages over energy, so counts and shares are approximate.", "A shell's centre is the mean energy of the middle 80% of its filled states, over all its element's atoms, and its marks are the means around their 10% and 90% points. Its count includes its share of the bonds, so a formally empty shell has one too.", "Energies are from the Fermi level, and states are counted down to −12 eV, or −17 for Ga 4s and Ga 4p. A shell may have gaps between its marks, so its centre is a mean and needn't be a level. Weight in a distant band can pull a mark far out, and the centre too.", "Densities of states are of both spins, and are converged to about 5%, except beside narrow peaks and in dips. Those at the Fermi level are averaged over about 0.1 eV, so beside a steep edge they take in its tail.", "These states are calculated without spin–orbit coupling, which would split Au 5d."], "caution": "Some of these results are doubtful; see the notes after them.", "structure": {"cell": {"a": 4.34, "b": 13.092, "c": 6.396}, "sites": [["Cu", "2a", 0, 0, 0], ["Cu", "2d", 0, 0, 0.5], ["Cu", "4i", 0, 0.3315, 0], ["Au", "4l", 0, 0.5, 0.2373], ["Au", "8n", 0, 0.167, 0.2482], ["Ga", "4j", 0, 0.3428, 0.5]], "relaxed_in": "r²SCAN", "starting_structure": "a calculated one from the Alexandria database"}, "values": {"filled_shells": {"Cu 3d": {"electrons_per_atom": 9.8, "centre_eV": -2.57, "lower_mark_eV": -4.6, "upper_mark_eV": -1.9}, "Au 5d": {"electrons_per_atom": 9.7, "centre_eV": -5.04, "lower_mark_eV": -6.6, "upper_mark_eV": -2.8}, "Ga 4s": {"electrons_per_atom": 1.3, "centre_eV": -7.05, "lower_mark_eV": -10.3, "upper_mark_eV": -1.0}, "Ga 4p": {"electrons_per_atom": 2.5, "centre_eV": -4.53, "lower_mark_eV": -8.2, "upper_mark_eV": -0.7}}, "states_at_the_fermi_level_per_eV_per_atom": 0.29, "mean_states_per_eV_per_atom_in_ranges_from_the_fermi_level": {"−1.5 to 0 eV": 0.34, "−0.3 to 0 eV": 0.3, "0 to 0.3 eV": 0.28, "0 to 1.5 eV": 0.26}, "shares_at_the_fermi_level_percent": {"Ga 4p": 21, "Au 5d": 16, "Cu 3d": 13, "Ga 4s": 9, "the rest": 41}, "states_at_the_fermi_level_per_eV_per_atom_of_its_element": {"Cu 3d": 0.11, "Au 5d": 0.093, "Ga 4s": 0.15, "Ga 4p": 0.36}}, "ground_state": {"method": "r²SCAN", "program": "our DFT code", "energy_above_hull_meV_per_atom": 43, "magnetic_order": "none"}, "notes_on_the_results": {"notes": ["Within 1.5 eV of the Fermi level the density of states, per eV and atom and averaged over about 0.1 eV, is highest (0.40) at −1.20 eV. Within 1.5 eV of the Fermi level it is lowest (0.21) at the upper end of that range.", "The rest of the states lies in shells that aren't named, such as most elements' outer s, or in no orbital, as between the atoms. At the Fermi level it is so large that the named shells are a poor description. Most metals' empty p shells aren't projected on, so their neighbours' counts and shares take in part of that weight."]}, "run_times": {"this_property": ["Our DFT code, r²SCAN single point with density of states (12 atoms, 486 k-points, 2,816-point k-mesh for the density of states): 52 s on 16 vCPUs (AMD EPYC)."]}}